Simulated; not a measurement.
{"formula": "C24H18Cl4Mn2N12", "space_group": "P-1", "property": "relaxed structure and formation energy", "method": {"name": "r²SCAN+rVV10", "program": "dft", "known_error": "On molecular and organic crystals with hydrogen in our tests, none with a Hubbard U, it put 14 formation energies 0.1 eV per atom below their measured enthalpies, and made volumes 5% too small, on average. Its competing phases and elements may have used any of our builds. Put on one zero, their energies agreed within 0.13 meV per atom in nine of ten, but about one magnetic run in fifty ended in another state."}, "notes": ["DFT took every step of the relaxation. No distortion of lower symmetry was looked for, except any that an order of spins or orbitals brings, so the crystal may be unstable against one.", "The hull is built from a list of measured and predicted phases of these elements, in the same method. Most of those were relaxed by a learned potential and then loosely by DFT, which in a few left the potential's cell as it was.", "In our tests the cohesive energies of 22 transition metals missed by 0.4 eV per atom on average, and a compound carries its elements' errors in proportion.", "The formation energy leaves out zero-point energy, which matters with so much hydrogen.", "The cohesive energy is relative to free atoms, and not to free molecules.", "An organic compound can lie far above the hull and still keep, since its bonds change only over high barriers.", "The groups are judged by their atoms' distances, and leave out bonds to metals.", "A label such as C1 counts that element's sites, in the structure's order.", "The formation energy is relative to antiferromagnetic δ-Mn (lower in r²SCAN+rVV10 than its usual form), graphite, N₂ molecules, H₂ molecules and Cl₂ molecules.", "Our list of phases has no other structure of this formula, so none was compared.", "Its gap is called direct or indirect in the zone of the magnetic cell, which is twice as large as the crystal's primitive cell and folds its bands.", "Without a U, the gap in r²SCAN+rVV10 of a compound with moments on an open d shell can be several times too narrow.", "r²SCAN+rVV10 can choose the wrong magnetic order, or give one to a crystal that really has none."], "structure": {"cell": {"a": 6.875, "b": 7.359, "c": 14.989, "alpha": 100.59, "beta": 88.78, "gamma": 112.67}, "sites": [["Mn", "2i", 0.0927, 0.0059, 0.3021], ["C", "2i", 0.0137, 0.3331, 0.0863], ["C", "2i", 0.067, 0.2944, 0.1673], ["C", "2i", 0.0736, 0.95, 0.5027], ["C", "2i", 0.1377, 0.8255, 0.9716], ["C", "2i", 0.16, 0.0335, 0.8741], ["C", "2i", 0.2452, 0.2374, 0.8518], ["C", "2i", 0.2648, 0.8488, 0.5899], ["C", "2i", 0.2594, 0.7754, 0.4292], ["C", "2i", 0.2662, 0.4331, 0.7473], ["C", "2i", 0.3276, 0.7567, 0.5121], ["C", "2i", 0.3957, 0.6003, 0.8081], ["C", "2i", 0.4394, 0.5705, 0.8931], ["N", "2i", 0.019, 0.8889, 0.8126], ["N", "2i", 0.135, 0.9438, 0.5853], ["N", "2i", 0.1338, 0.8742, 0.4242], ["N", "2i", 0.1876, 0.2516, 0.7692], ["N", "2i", 0.2249, 0.0089, 0.9522], ["N", "2i", 0.3657, 0.3887, 0.9147], ["H", "2i", 0.0875, 0.482, 0.0709], ["H", "2i", 0.1802, 0.41, 0.2177], ["H", "2i", 0.1927, 0.8083, 0.036], ["H", "2i", 0.2225, 0.4425, 0.6797], ["H", "2i", 0.3071, 0.7138, 0.3652], ["H", "2i", 0.3201, 0.8497, 0.6574], ["H", "2i", 0.4292, 0.6769, 0.5163], ["H", "2i", 0.4603, 0.748, 0.7908], ["H", "2i", 0.464, 0.3064, 0.0541], ["Cl", "2i", 0.3235, 0.8706, 0.2145], ["Cl", "2i", 0.3167, 0.3406, 0.3716]], "relaxed_in": "r²SCAN+rVV10", "before_relaxation": {"source": "a measured one from the Crystallography Open Database", "space_group": "P-1", "cell": {"a": 7.073, "b": 7.383, "c": 15.18, "alpha": 100.36, "beta": 90.35, "gamma": 112.53}, "sites": [["Mn", "2i", 0.0939, 0.0088, 0.3035], ["C", "2i", 0.0029, 0.3311, 0.0882], ["C", "2i", 0.0586, 0.2941, 0.1684], ["C", "2i", 0.0716, 0.9485, 0.5044], ["C", "2i", 0.1416, 0.8271, 0.9699], ["C", "2i", 0.1609, 0.0326, 0.8724], ["C", "2i", 0.2457, 0.2351, 0.8508], ["C", "2i", 0.2531, 0.8436, 0.5908], ["C", "2i", 0.2547, 0.7786, 0.4338], ["C", "2i", 0.2705, 0.4304, 0.7476], ["C", "2i", 0.3182, 0.7575, 0.516], ["C", "2i", 0.4016, 0.5948, 0.8077], ["C", "2i", 0.4443, 0.5671, 0.8916], ["N", "2i", 0.0217, 0.8877, 0.8115], ["N", "2i", 0.1257, 0.9381, 0.5861], ["N", "2i", 0.1338, 0.8791, 0.4263], ["N", "2i", 0.1889, 0.2499, 0.7688], ["N", "2i", 0.2258, 0.0101, 0.9516], ["N", "2i", 0.3695, 0.3861, 0.9136], ["H", "2i", 0.0618, 0.4604, 0.0739], ["H", "2i", 0.1567, 0.4008, 0.2103], ["H", "2i", 0.1831, 0.8052, 0.0253], ["H", "2i", 0.2372, 0.4459, 0.6894], ["H", "2i", 0.2976, 0.7204, 0.3808], ["H", "2i", 0.2999, 0.8361, 0.6483], ["H", "2i", 0.4037, 0.6863, 0.5205], ["H", "2i", 0.4603, 0.7225, 0.7919], ["H", "2i", 0.4707, 0.3205, 0.0648], ["Cl", "2i", 0.3144, 0.8704, 0.2176], ["Cl", "2i", 0.3195, 0.3452, 0.3727]]}}, "values": {"formation_energy_eV_per_atom": -0.125, "energy_above_hull_meV_per_atom": 230, "cohesive_energy_eV_per_atom": 5.07, "band_gap_eV": 1.08, "gap_is_direct": false, "least_direct_gap_eV": 1.11, "density_g_per_cm3": 1.76, "volume_Å3_per_atom": 11.45, "magnetic_order": "antiferromagnetic", "kind_of_order_is_decided_in_this_method": true, "net_moment_μB_per_formula_unit": 0.0, "covalent_groups_of_non_metals_per_formula_unit": {"C8H6N4": 3}, "dimensions_of_bonding": 0, "is_polar": false, "nearest_neighbours_Å": {"C–H": 1.08, "C–N": 1.32, "Mn–N": 2.23, "Mn–Cl": 2.39}, "neighbours": {"Mn": "4 N at 2.23 to 2.35 Å and 2 Cl at 2.39 and 2.43 Å [MnN₄Cl₂ octahedron, angles 71 to 105°]", "C1, C10 and C11": "1 H at 1.08 Å and 2 C at 1.38 to 1.39 Å (C–C–C 117°)", "C2, C4, C7, C8, C9 and C12": "1 H at 1.08 to 1.09 Å, 1 N at 1.33 to 1.34 Å and 1 C at 1.38 to 1.39 Å (N–C–C 121 to 122°)", "C3, C5 and C6": "2 N at 1.32 to 1.34 Å and 1 C at 1.47 to 1.49 Å", "N1, N2, N3 and N4": "2 C at 1.33 to 1.34 Å (117° apart) and 1 Mn at 2.23 to 2.35 Å", "N5 and N6": "2 C at 1.32 to 1.34 Å (117° apart)", "H1, H2, H3, H4, H5, H6, H7, H8 and H9": "1 C at 1.08 to 1.09 Å", "Cl1 and Cl2": "1 Mn at 2.39 to 2.43 Å"}, "lowest_mixture_of_other_formulas": [{"formula": "Mn(NH3)2Cl2", "space_group": "C2/m", "share_of_atoms": 0.367, "formation_energy_eV_per_atom": -0.808, "structure_is_from": "the Materials Project"}, {"formula": "C", "share_of_atoms": 0.35}, {"formula": "C3H6N6", "space_group": "P2_1/c", "share_of_atoms": 0.25, "formation_energy_eV_per_atom": -0.23}, {"formula": "N2", "space_group": "P4_2/mnm", "share_of_atoms": 0.033, "formation_energy_eV_per_atom": -0.047, "structure_is_from": "the Materials Project"}], "energy_above_that_mixture_meV_per_atom": 230}, "measured": ["Measured at 200 K: a = 7.073 Å, b = 7.383 Å, c = 15.180 Å, α = 100.36°, β = 90.35° and γ = 112.53° (Zeitschrift für Kristallographie - New Crystal Structures 226, 151, 2011; COD 8103138). The relaxed volume is 4.3% smaller. In the measured cell, the relaxed fractional coordinates put every atom but H within 0.09 Å of its measured place, and every H within 0.25 Å. A measured place of H is often rough, above all where it was found with X-rays, which hardly see H and put it too near the atom that it is bonded to."], "notes_on_the_results": {"notes": ["The formula unit of a net moment is C12H9Cl2MnN6.", "The strongest bonds, judged by their lengths, form separate Mn₂C₂₄N₁₂H₁₈Cl₄ groups, and the shortest contact between those is H–H at 2.38 Å. Between atoms other than H it is N–N at 2.99 Å.", "Started from a learned potential's guess instead, DFT ends with 46 of the 60 atoms over 0.15 Å from the places that are given, by up to 0.51 Å for H, in a cell that is strained by up to 8%, and with other spins. That is 1233 meV higher for all 60 atoms together, or 21 meV per atom."]}, "run_times": {"relaxation_and_ground_state": ["The learned potential PET-OMat, first guess at the structure, which DFT may not use (60 atoms): 26 s on 4 vCPUs (AMD EPYC).", "r²SCAN+rVV10 single point, 48 runs: from 9 s (60 atoms, 18 k-points, spin-polarised, light settings) to 66 s (120 atoms, 16 k-points, spin-polarised, light settings) on 16 vCPUs, summing to 24 min.", "r²SCAN+rVV10 relaxation, 11 runs (spin-polarised): from 34 s (60 atoms, 72 k-points, 2 steps) to 5.1 min (60 atoms, 32 k-points, 12 steps) on 16 vCPUs, summing to 21 min.", "r²SCAN+rVV10 single point with band energies, 2 runs (120 atoms, 36 k-points, spin-polarised): 1.8 min (bands at 59 k-points) and 3.1 min (bands at 35 k-points) on 16 vCPUs.", "Together these used 13 vCPU-hours."]}}